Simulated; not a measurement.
{"formula": "Mg2In3Sn3", "space_group": "Pmmm", "property": "electric field gradients and quadrupole couplings", "method": {"name": "r²SCAN", "program": "dft", "known_error": "In our tests on 74 crystals, 83 quadrupole couplings of various elements lay typically 10% from the measured ones, and within 25% four times in five, though small ones can be far off."}, "notes": ["The gradients are for atoms at rest. Vzz is the tensor's principal value of largest size. A coupling is the size of eQVzz/h, for the isotope's tabulated quadrupole moment Q (Stone, IAEA, INDC(NDS)-0833, 2021). A site's number counts its element's sites in the structure's order.", "Spin–orbit coupling is left out, which can move the gradients at and beside In and Sn. In our tests it moved some heavy elements' by next to nothing, and Bi's in Bi₂Se₃ by over half.", "The remaining notes are on the crystal's structure and ground state.", "r²SCAN puts grey tin, the reference for Sn, about 0.1 eV per atom too far below white tin, the metal (against the real difference in Mehl et al., arXiv:2010.07168). So a metal's formation energy can be about 0.1 eV too high for each Sn atom, as our fit to measured intermetallics also finds, with a wide scatter. That changes its energy above the hull only where elemental Sn is a competing phase."], "caution": "Some of these results are doubtful; see the notes after them.", "structure": {"cell": {"a": 4.48, "b": 5.054, "c": 8.83}, "sites": [["Mg", "2q", 0, 0, 0.2495], ["In", "1e", 0, 0.5, 0], ["In", "2t", 0.5, 0.5, 0.2479], ["Sn", "1b", 0.5, 0, 0], ["Sn", "1d", 0.5, 0, 0.5], ["Sn", "1g", 0, 0.5, 0.5]], "relaxed_in": "r²SCAN", "starting_structure": "a calculated one from the Alexandria database"}, "values": {"sites": {"Mg": {"Vzz_1e21_V_per_m2": 0.57, "asymmetry": 0.08, "isotope": "25Mg", "quadrupole_coupling_size_MHz": 2.74, "highest_NQR_line_MHz": 0.821}, "In1": {"Vzz_1e21_V_per_m2": -3.07, "asymmetry": 0.62, "Vzz_axis": "along c", "isotope": "115In", "quadrupole_coupling_size_MHz": 57.3, "highest_NQR_line_MHz": 9.25}, "In2": {"Vzz_1e21_V_per_m2": 2.61, "asymmetry": 0.94, "Vzz_axis": "along b", "isotope": "115In", "quadrupole_coupling_size_MHz": 48.6, "highest_NQR_line_MHz": 7.5}, "Sn1": {"Vzz_1e21_V_per_m2": 13.3, "asymmetry": 0.06}, "Sn2": {"Vzz_1e21_V_per_m2": 13.4, "asymmetry": 0.28}, "Sn3": {"Vzz_1e21_V_per_m2": -3.4, "asymmetry": 0.11}}}, "ground_state": {"method": "r²SCAN", "program": "dft", "energy_above_hull_meV_per_atom": 106, "magnetic_order": "none"}, "notes_on_the_results": {"notes": ["At In1, a coarser mesh of k-points changes the gradient by 10%.", "At In2, a coarser mesh of k-points changes the gradient by 6%.", "By Löwdin's projections, In1's p orbital along the axis of Vzz holds 0.75 electrons, and the two across it 0.67 each on average; In2's p orbital along the axis of Vzz holds 0.71 electrons, and the two across it 0.67 each on average. These counts move charge from anions to cations, so they compare only between sites with like neighbours, and to about 0.03 electron. In our tests an imbalance of under 0.2 electron followed the gradient poorly.", "At Mg, Sn1, Sn2 and Sn3, a coarser mesh of k-points may change the gradient by up to a quarter, or by 0.04 × 10²¹ V/m² where it is small.", "Where the asymmetry is near 1, Vzz's sign and axis say little."]}, "run_times": {"this_property": ["r²SCAN single point with electric field gradients, 2 runs (8 atoms): 11 s (900 k-points) and 22 s (2,002 k-points) on 16 vCPUs (AMD EPYC).", "r²SCAN single point (8 atoms, 432 k-points): 30 s on 4 vCPUs (AMD EPYC).", "Together these used 11 vCPU-minutes."]}}